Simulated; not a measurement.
{"formula": "CaO2", "space_group": "C2/c", "property": "point defect", "of": {"defect": "O vacancy"}, "method": {"name": "r²SCAN supercell at one k-point, searched from several starting structures in PBEsol, corrected for its size, and set against HSE06's band edges", "program": "VASP 6.6.1, with our DFT code for the band edges and the permittivity, and pydefect 0.10.1 for the correction", "known_error": "Seven anion vacancies' levels were 0.6 eV from measured ones on average; formation energies were 0.5 eV off for Schottky and Frenkel pairs, nearly all in halides, and a like calculation of neutral oxygen vacancies was 0.8 eV off."}, "notes": ["Charges from +2 to −2 were calculated, in a supercell of 72 atoms whose images lie 10.6 Å apart. There, at one mean-value k-point, away from Γ, VASP relaxed eight defect structures with PBEsol, and then, with r²SCAN, the best at each charge that the defect held. A relaxation stops, often at its first step in the second functional, once it is predicted to gain under 4 meV more in the first or 8 meV in the second, and that gain is counted. One that runs out of steps may have up to 50 meV left. The size correction (after Kumagai and Oba) uses a static permittivity of 7.7 to 9.2 by axis.", "The remaining notes are on the crystal's structure and ground state.", "The gap in r²SCAN is typically 20 to 30% too narrow, by our tests."], "caution": "Some of these results are doubtful; see the notes after them.", "values": {"host_band_gap_eV": 5.17, "stable_charges": null, "transition_levels": [{"charges": "0/-1", "above_valence_band_eV": 2.25, "below_conduction_band_eV": 2.92}, {"charges": "-1/-2", "above_valence_band_eV": 2.5, "below_conduction_band_eV": 2.67}], "formation_energy_with_fermi_level_at_valence_band_top_eV": {"0": 0.76, "-1": 3.01, "-2": 5.51}, "formation_energy_with_fermi_level_in_mid_gap_eV": 0.35, "growth_for_these_energies": {"chemical_potentials_from_elements_at_0_K_eV": {"O": -0.03}, "in_equilibrium_with": ["solid CaO from the Materials Project"]}, "unpaired_electrons": {"0": 0, "-1": 1, "-2": 0}, "capture_of_a_carrier": {"charge_before": -1, "captures": "electron", "zero_phonon_line_eV": 2.67, "relaxation_energy_eV": 1.56, "mean_phonon_energy_meV": 57, "huang_rhys_factor": 27.5, "classical_barrier_to_nonradiative_capture_eV": 0.2, "emission_peak_if_radiative_eV": 1.11, "emission_width_at_300_K_eV": 0.78}}, "structure": {"cell": {"a": 6.768, "b": 3.636, "c": 6.995, "beta": 118.15}, "sites": [["Ca", "4e", 0, 0.1422, 0.25], ["O", "8f", 0.2434, 0.1434, 0.0879]], "relaxed_in": "r²SCAN", "starting_structure": "a calculated one from the Open Quantum Materials Database"}, "ground_state": {"method": "r²SCAN", "program": "our DFT code", "energy_above_hull_meV_per_atom": 0, "magnetic_order": "none"}, "notes_on_the_results": {"notes": ["Aligned by the mean electrostatic potential, HSE06's valence-band top lies 0.82 eV below r²SCAN's, and its conduction-band bottom 0.77 eV above r²SCAN's, whose gap is 3.57 eV with the supercell's settings. Unless it is said below, a deep level stays put while those edges move, so its depth changes by that edge's shift.", "At a charge of 0, its nearest O (at first 1.49 Å away) moves about 0.35 Å inwards. At a charge of −1, with one unpaired electron and 92% of the atoms' spin on two O, its nearest O (at first 1.49 Å away) moves about 0.25 Å inwards. At a charge of −2, its nearest O (at first 1.49 Å away) moves about 0.05 Å inwards.", "By these energies the crystal can't form from O₂ at 1000 K and 1 bar (−1.10 eV for O), so the growth that needs the least of that gas is taken, whether or not it is the best.", "At a charge of −1 the defect can capture an electron from the conduction-band bottom, which frees 2.67 eV. The atoms then move, by 3.2 amu^½ Å in mass-weighted distance, and give 1.56 eV to phonons, so the emission peaks at 1.11 eV. Of that relaxation, 0.35 eV is the correction for the cell's size, mostly for the ions' polarisation beyond it. The motion and its forces are only those within the cell. By the forces that set off that motion, the phonons' mean energy is 57 meV, and so the Huang–Rhys factor is 28. That makes the band 0.70 eV wide at half its height in the cold, and 0.78 eV at 300 K. The two states' parabolas cross 0.20 eV up, which is the classical barrier to capture without light. Any error in HSE06's gap passes into these energies. Stiff modes rule the phonons' mean energy, so the Huang–Rhys factor is a lower bound. The electron is taken from its band's edge, though by this method it first traps itself in this crystal, by 2.43 eV, which would lower the zero-phonon line by as much. In our tests in GaN, this method's emission peaks were 0.15 to 0.9 eV too low.", "A separate search, for the crystal's doping limits, found this defect lower, with a formation energy at the valence-band top of 8.40 eV at a charge of −3, 11.37 eV at −4 and 14.51 eV at −5. So which charges are stable isn't settled, nor is any level or energy that this undercuts.", "These numbers aren't settled, and are only for information. The charges that came out stable are 0, −1 and −2.", "With the Fermi level less than 2.41 eV below the conduction-band bottom its energy is below zero, so it would form until it had pushed the Fermi level back.", "HSE06 often makes so wide a gap too narrow, by a few tenths of an eV or, in the widest, by over 2 eV, so levels may lie further from one edge or both than is given, and one just inside the true gap may be missed. The edges' error also passes into the formation energies of charged states, and of those with a shallow or localised carrier.", "Another form of this crystal is 4 meV per atom lower, so this one may be unstable to a distortion that this supercell can't hold."]}, "run_times": {"this_property": ["Our DFT code, r²SCAN single point (6 atoms, 128 k-points): 6 s on 4 vCPUs (AMD EPYC).", "Our DFT code, HSE06 single point with band energies (6 atoms, 64 k-points, bands at 2 k-points): 16 s on 16 vCPUs (AMD EPYC).", "Our DFT code, r²SCAN single point with band energies (6 atoms, 256 k-points, bands at 4 k-points): 6 s on 4 vCPUs (AMD EPYC).", "Our DFT code, r²SCAN DFPT Γ-point phonons, permittivity and Born charges with their ground state (6 atoms, 128 k-points, further k-points of its own for the field's response): 12 s on 16 vCPUs (AMD EPYC).", "pydefect, finite-size charge corrections, 11 runs: 2 to 3 s each on 4 vCPUs (AMD EPYC), summing to 23 s.", "Its runs, timed or not, include those on the perfect crystal, and any on an element, but not those behind its hull of competing phases."]}}